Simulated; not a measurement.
{"formula": "Ca12Cu6Al", "space_group": "Im-3", "property": "orbital make-up of the electronic states", "method": {"name": "r²SCAN, with Löwdin's projections of the states", "program": "our DFT code", "known_error": "In our tests on 61 crystals, our DFT code and VASP agreed within 0.05 eV on a centre and 1 point on a share nine times in ten, but another choice of orbitals often changes a share by 10 to 60% of itself, and typically moves a centre by 0.1 eV, or by 0.3 for an early metal's d and 0.7 for a metal's p."}, "notes": ["Our DFT code projects the states on free atoms' orbitals, made orthogonal by Löwdin's method, and our own script averages over energy, so counts and shares are approximate.", "A shell's centre is the mean energy of the middle 80% of its filled states, over all its element's atoms, and its marks are the means around their 10% and 90% points. Its count includes its share of the bonds, so a formally empty shell has one too.", "Energies are from the Fermi level, and states are counted down to −12 eV, or −17 for Al 3p. A shell may have gaps between its marks, so its centre is a mean and needn't be a level. Weight in a distant band can pull a mark far out, and the centre too.", "Densities of states are of both spins, and are converged to about 5%, except beside narrow peaks and in dips. Those at the Fermi level are averaged over about 0.1 eV, so beside a steep edge they take in its tail.", "The rest of the states lies in shells that aren't named, such as most elements' outer s, or in no orbital, as between the atoms. Most metals' empty p shells aren't projected on, so their neighbours' counts and shares take in part of that weight.", "The empty d shell of Ca is projected on for the shares, and not for the counts.", "The d shell of Ca is wide enough to take in part of the neighbours' states, so its weight at the Fermi level can be too high."], "structure": {"cell": {"a": 10.244}, "sites": [["Ca", "24g", 0, 0.1827, 0.2975], ["Cu", "12e", 0.1158, 0, 0.5], ["Al", "2a", 0, 0, 0]], "relaxed_in": "r²SCAN", "starting_structure": "a calculated one from the Alexandria database"}, "values": {"filled_shells": {"Cu 3d": {"electrons_per_atom": 9.9, "centre_eV": -3.03, "lower_mark_eV": -3.5, "upper_mark_eV": -2.5}, "Al 3p": {"electrons_per_atom": 3.7, "centre_eV": -0.95, "lower_mark_eV": -2.2, "upper_mark_eV": -0.2}}, "states_at_the_fermi_level_per_eV_per_atom": 0.74, "mean_states_per_eV_per_atom_in_ranges_from_the_fermi_level": {"−1.5 to 0 eV": 0.49, "−0.3 to 0 eV": 0.65, "0 to 0.3 eV": 0.85, "0 to 1.5 eV": 0.74}, "shares_at_the_fermi_level_percent": {"Ca 3d": 51, "Al 3p": 9, "Cu 3d": 2, "the rest": 39}, "states_at_the_fermi_level_per_eV_per_atom_of_its_element": {"Ca 3d": 0.6, "Cu 3d": 0.049, "Al 3p": 1.21}}, "ground_state": {"method": "r²SCAN", "program": "our DFT code", "energy_above_hull_meV_per_atom": 51, "magnetic_order": "none"}, "notes_on_the_results": {"notes": ["Within 1.5 eV of the Fermi level the density of states, per eV and atom and averaged over about 0.1 eV, is highest (1.19) at the upper end of that range. Within 1.5 eV of the Fermi level it is lowest (0.26) at −1.20 eV."]}, "run_times": {"this_property": ["Our DFT code, r²SCAN single point with density of states, 2 runs (19 atoms, 5×5×5 k-mesh, 9×9×9 k-mesh for the density of states): 46 to 48 s each on 16 vCPUs (Intel Xeon).", "Of these, the runs added for the analysis of the shells (methods run: r²SCAN) used 13 vCPU-minutes.", "Of these, the runs added for the analysis of the Fermi level (methods run: r²SCAN) used 12 vCPU-minutes.", "A calculation may also rest on runs that weren't added for it."]}}